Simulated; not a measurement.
{"property": "XPS core-level shifts at a defect", "host": "wurtzite GaN", "formula": "GaN", "space_group": "P6_3mc", "defect": "B on a site of Ga next to F on a site of N", "symbol": "B_Ga–F_N(0)", "charge": 0, "series": ["Core-level shifts of F in wurtzite GaN", "Core-level shifts of B in wurtzite GaN", "Core-level shifts of the host's atoms around a guest on a site of Ga next to F on a site of N in wurtzite GaN"], "method": "Every value is calculated by DFT, and not measured, in the plane-wave PAW program VASP 6.6.1. The cell has 156 sites, on a lattice from r²SCAN in our DFT code, with one mean-value k-point, a cutoff of 410 eV, a finer grid for the density than usual and the PAW files B_GW, F, Ga_d_GW and N. The start is the lowest state of this charge in an earlier search of many sites, shapes and spins, in r²SCAN and HSE06. Its relaxation is in the meta-GGA r²SCAN, as a closed shell. That state's bonds, charges and core levels are used to choose at most three atoms, within 5.5 Å of the defect. On that structure, r²SCAN, the screened hybrid HSE06 and the GGA PBEsol give each one's binding energy as the difference of two total energies (ΔSCF), without and with a whole core hole. Its electron leaves the cell, the valence electrons relax, and the atoms and the other core electrons are held. The hole has no spin, and there is no spin–orbit coupling. Such an energy holds a constant of the PAW file, so only its shift is given, from a reference in the same supercell. Our own code aligns each cell with the perfect one by its far atoms' core levels, and takes out the potential of a charged defect's images, as Kumagai and Oba's point charges (Phys. Rev. B 89, 195205) in the crystal's calculated static permittivity. Bader charges are from critic2, with the smooth valence density summed in the whole density's basins, so they can differ from all-electron ones. The warm-ups start from neutral atoms' density, which in a charged cell draws a harmless warning from VASP's mixer (BRMIX).", "definitions": "A positive shift is to a higher binding energy. It's that between two peaks of one sample, with one Fermi level, in the limit of few defects. A defect that moves the Fermi level also moves all the peaks together, which isn't counted. A charged defect's own potential is counted, with no screening by free carriers or by a nearby defect of the other sign. The initial-state part is from the Kohn–Sham core level in the ground state, and the screening part is the rest, which is negative where the electrons screen the hole better than at the reference. The final state is the one that an SCF with a closed shell reached, and there are no satellites, widths or intensities. Few atoms lie beside a dilute defect, so a shift doesn't show that its peak could be seen. A small v is a vacancy.", "lab_check": "This method missed its lab check, whose mark was a mean miss of 25%. On 36 shifts of a host's atom with one or two known bonds changed, r²SCAN's mean miss was 0.63 eV, or 56% of the measured shifts' mean size (59% in HSE06 and 52% in PBEsol). Of the 34 that were measured at 0.3 eV or more, it gave 33 the right sign and 1 almost no shift, but it gave the smaller shift of Si–H in silicon the wrong sign. All are lines of O, C, Si, Ge or As, so no metal's line was checked, and none was measured at a lone defect in a bulk crystal. They are of the same bond at a surface, at an interface or in a film, where its strain, screening and charge differ. Our shift was too large in 13 of the 14 where our defect was charged (mostly O–H), and too small in 15 of the 22 where it was neutral. On 6 shifts between two forms of a guest, mostly in heavily doped or implanted samples, r²SCAN's mean miss was 2.55 eV (89%), with every sign right. Most of that miss is from two shifts in SiO₂ between forms of opposite charge, which it made about 2.5 times too large.", "known_error": "In our tests in r²SCAN, a cell about twice as large moved 35 shifts at 16 charged defects by a mean 0.02 eV (1.5% of their mean size) and at most 0.08, and 12 shifts at 6 neutral ones by a mean 0.04 eV (6%) and at most 0.15, at a deep defect in silicon. A cutoff of 600 eV with harder PAW files for the light elements moved 20 shifts by a mean 0.01 eV (0.7%). Like atoms' core levels in the perfect cells differ by up to 0.04 eV, and mostly by under 0.01, so a shift of under 0.1 eV means little. Searching 61 defects again, with three times the random moves, found a lower state at 7 of their 183 stable charges (4%).", "notes": ["In our test on one pair of gas molecules, the frozen core of this PAW file for B made the B 1s shift 7% larger than all-electron ΔSCF's in PySCF."], "lines": [{"line": "F 1s", "atom": "F1", "which": "the defect's own F", "neighbours_in_r²SCAN": "1 B at 1.44 Å", "Bader_charge_in_r²SCAN_e": -0.91, "against": "the line of F_N(+2) in the same crystal", "shift_eV": {"r²SCAN": -1.49, "HSE06": -1.57, "PBEsol": -1.32}, "agreement_between_methods": "The three methods agree on the sign. They span 0.25 eV, or 17% of their mean size.", "parts_in_r²SCAN_eV": {"initial_state": -1.99, "screening": 0.5}, "alignment_and_images_included_in_r²SCAN_eV": -0.7, "reference_sites_in_r²SCAN": [{"neighbours": "4 Ga at 2.19 to 2.28 Å", "Bader_charge_e": -0.83}]}, {"line": "B 1s", "atom": "B2", "which": "the defect's own B", "neighbours_in_r²SCAN": "1 F at 1.44 Å and 3 N at 1.61 Å", "Bader_charge_in_r²SCAN_e": 2.26, "against": "the line of B_Ga(0) in the same crystal", "shift_eV": {"r²SCAN": 0.37, "HSE06": 0.33, "PBEsol": 0.3}, "agreement_between_methods": "The three methods agree on the sign. They span 0.07 eV, or 21% of their mean size.", "parts_in_r²SCAN_eV": {"initial_state": 0.02, "screening": 0.35}, "alignment_and_images_included_in_r²SCAN_eV": 0.01, "reference_sites_in_r²SCAN": [{"neighbours": "4 N at 1.66 to 1.68 Å", "Bader_charge_e": 2.17}]}, {"line": "N 1s", "atom": "N3", "which": "the N whose bonds the defect changes most, or one of several such, which is on or near a site of its own, 1.6 Å from the nearest part of the defect", "neighbours_in_r²SCAN": "1 B at 1.61 Å and 3 Ga at 1.95 to 2.01 Å", "Bader_charge_in_r²SCAN_e": -1.75, "against": "the line of N in the perfect crystal", "shift_eV": {"r²SCAN": 0.22, "HSE06": 0.23, "PBEsol": 0.21}, "agreement_between_methods": "The three methods agree on the sign. They span 0.02 eV, or 9% of their mean size.", "parts_in_r²SCAN_eV": {"initial_state": 0.12, "screening": 0.1}, "alignment_and_images_included_in_r²SCAN_eV": -0.05, "reference_sites_in_r²SCAN": [{"neighbours": "4 Ga at 1.95 Å", "Bader_charge_e": -1.61}]}], "structure_in_r²SCAN": {"shape": "One F lies 0.92 Å from a 4-fold site of N, with 1 B at 1.44 Å, 3 N at 2.37 Å and 3 Ga at 2.39 to 2.40 Å. One B lies 0.41 Å from a 4-fold site of Ga, with 1 F at 1.44 Å and 3 N at 1.61 Å. Those two atoms are 1.44 Å apart.", "largest_force_eV_per_Å": 0.02, "triplet_above_the_closed_shell_at_this_structure_and_k_point_eV": 2.06, "nearest_and_most_shifted_atoms": {"columns": "atom, x, y and z (Å from the defect's middle), Bader charge (e), and initial-state shift (eV; B 1s, F 1s, Ga 2p and N 1s) from its own site in the perfect crystal, or for one of the defect's own atoms from its reference", "rows": ["F1 -0.002 -0.002 0.722 -0.91 -1.99", "B2 0.003 0.003 -0.722 +2.26 +0.02", "N3 1.366 0.791 -1.046 -1.75 +0.12", "N4 -1.362 0.790 -1.050 -1.75 +0.12", "N5 0.004 -1.576 -1.050 -1.75 +0.11", "Ga6 0.011 -1.711 2.393 +1.28 +0.29", "Ga7 -1.477 0.861 2.393 +1.28 +0.28", "Ga8 1.485 0.859 2.394 +1.27 +0.26", "Ga9 1.567 0.906 -2.983 +1.61 -0.04", "Ga10 -1.568 0.906 -2.984 +1.61 -0.05", "Ga11 0.000 -1.811 -2.984 +1.61 -0.04", "N12 0.000 0.000 -3.661 -1.62 -0.21", "Ga13 -3.058 -0.003 -0.332 +1.61 +0.17", "Ga14 3.065 0.001 -0.324 +1.60 +0.17", "Ga15 -1.529 -2.653 -0.334 +1.61 +0.17", "Ga16 1.530 2.659 -0.323 +1.60 +0.17", "Ga17 -1.528 2.659 -0.331 +1.60 +0.17"]}, "references": {"B_Ga(0)": "One B lies on a 4-fold site of Ga, with 4 N at 1.66 to 1.68 Å.", "F_N(+2)": "One F lies on a 4-fold site of N, with 4 Ga at 2.19 to 2.28 Å."}, "primitive_cell_Å": ["3.1839 0.0000 0.0000", "-1.5920 2.7574 0.0000", "0.0000 0.0000 5.1846"], "supercell_matrix": [[3, -1, 1], [-2, -3, 2], [1, -2, -2]], "nearest_image_Å": 12.6}, "run_times": ["r²SCAN relaxation in VASP, with core levels and a triplet's single point, 3 runs (156 atoms): 773 to 1,129 s each on 16 vCPUs (AMD EPYC).", "r²SCAN relaxation of the perfect cell in VASP, with core levels (156 atoms): 701 s on 16 vCPUs (AMD EPYC).", "r²SCAN single point in VASP, and its Bader charges in critic2, 4 runs (156 atoms): 518 to 791 s each on 16 vCPUs (AMD EPYC).", "r²SCAN single points without a core hole and with each, in VASP, from a semilocal warm-up, 4 runs (156 atoms): 958 to 1,749 s each on 16 vCPUs (AMD EPYC).", "HSE06 single point without a core hole, in VASP, from a semilocal warm-up, 4 runs (156 atoms): 1,789 to 3,532 s each on 16 vCPUs (AMD EPYC).", "HSE06 single point with a core hole, in VASP, from a semilocal warm-up, 6 runs (156 atoms): 1,786 to 3,754 s each on 16 vCPUs (AMD EPYC, Intel Xeon).", "PBEsol single points without a core hole and with each, in VASP, from a semilocal warm-up, 4 runs (156 atoms): 486 to 796 s each on 16 vCPUs (AMD EPYC).", "PBEsol single point without a core hole, in VASP, from a semilocal warm-up (156 atoms): 181 s on 16 vCPUs (Intel Xeon)."]}